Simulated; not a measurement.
{"formula": "RaBi2F8", "space_group": "C2/m", "property": "electric field gradients and quadrupole couplings", "method": {"name": "r²SCAN", "program": "dft", "known_error": "In our tests on 74 crystals, 83 quadrupole couplings of various elements lay typically 10% from the measured ones, and within 25% four times in five, though small ones can be far off."}, "notes": ["The gradients are for atoms at rest. Vzz is the tensor's principal value of largest size. A coupling is the size of eQVzz/h, for the isotope's tabulated quadrupole moment Q (Stone, IAEA, INDC(NDS)-0833, 2021, and for Bi arXiv:2503.19488). A site's number counts its element's sites in the structure's order. The gradients are calculated with harder PAW data than usual, which can change the gradients at elements other than Bi by about a tenth.", "Spin–orbit coupling is left out, which can move the gradients at and beside Bi. In our tests it moved some heavy elements' by next to nothing, and Bi's in Bi₂Se₃ by over half.", "The remaining notes are on the crystal's structure and ground state.", "Nearly all the compounds of Ra from which the hull is built are copies of like elements' compounds, so a missing competing phase is likelier than usual.", "Without spin–orbit coupling, the gap in r²SCAN of a compound of Pb, Bi or Po can be far wider than the real one, as it is in PbTe and Bi₂Te₃.", "With spin–orbit coupling a gap in r²SCAN is usually too narrow, so it needn't be nearer the real one than the gap without."], "caution": "Some of these results are doubtful; see the notes after them.", "structure": {"cell": {"a": 7.224, "b": 10.941, "c": 4.418, "beta": 99.84}, "sites": [["Ra", "2a", 0, 0, 0], ["Bi", "4h", 0, 0.3247, 0.5], ["F", "4g", 0, 0.2569, 0], ["F", "4i", 0.3906, 0, 0.2181], ["F", "8j", 0.1862, 0.138, 0.5603]], "relaxed_in": "r²SCAN", "starting_structure": "a guess, made by putting other elements into another crystal's structure, with its cell estimated from like compounds, by learned potentials and a fit to DFT's volumes"}, "values": {"sites": {"Ra": {"Vzz_1e21_V_per_m2": 8.56, "asymmetry": 0.27}, "Bi": {"Vzz_1e21_V_per_m2": 5.89, "asymmetry": 0.04, "Vzz_axis": "at 45° to its shortest bond (to F)", "isotope": "209Bi", "quadrupole_coupling_size_MHz": 60.1, "highest_NQR_line_MHz": 10.0}, "F1": {"Vzz_1e21_V_per_m2": 6.91, "asymmetry": 0.3}, "F2": {"Vzz_1e21_V_per_m2": -6.13, "asymmetry": 0.76}, "F3": {"Vzz_1e21_V_per_m2": 3.49, "asymmetry": 0.85}}}, "ground_state": {"method": "r²SCAN", "program": "dft", "energy_above_hull_meV_per_atom": 0, "magnetic_order": "none"}, "notes_on_the_results": {"notes": ["By Löwdin's projections, Bi's p orbital along the axis of Vzz holds 0.39 electrons, and the two across it 0.42 each on average. These counts move charge from anions to cations, so they compare only between sites with like neighbours, and to about 0.03 electron. In our tests an imbalance of under 0.2 electron followed the gradient poorly.", "Where the asymmetry is near 1, Vzz's sign and axis say little."]}, "run_times": {"this_property": ["r²SCAN single point with electric field gradients (11 atoms, 224 k-points, 800 eV cutoff): 70 s on 4 vCPUs (Intel Xeon).", "r²SCAN single point (11 atoms, 224 k-points): 29 s on 4 vCPUs (Intel Xeon).", "Together these used 6.6 vCPU-minutes."]}}